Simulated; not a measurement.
{"formula": "Sc3ZrSb2", "space_group": "P-4m2", "property": "Bader charges", "method": {"name": "r²SCAN, with Bader's analysis of the density", "program": "our DFT code", "known_error": "In our tests on over 100 crystals, our DFT code's and VASP's mean charges of an element differed by 0.01 e in the median, and by about 0.3 e at most, in perchlorates, where our DFT code's match a calculation with all the electrons."}, "notes": ["Sites are numbered by element in the order of the structure's list, and are given only where an element's atoms differ by 0.05 e or more.", "A Bader charge is not an oxidation state: in a salt it's usually smaller, and in an alloy it also counts how the atoms share the space.", "Our own script averages the atoms' charges, and gives any maximum of the density on a bond between two like atoms of a non-metal or metalloid to those atoms.", "The values leave out spin–orbit coupling.", "The remaining notes are on the crystal's structure and ground state.", "r²SCAN can give a metal moments that are too large, or that the real one lacks, and can choose the wrong order."], "caution": "Some of these results are doubtful; see the notes after them.", "values": {"mean_charges_e": null}, "structure": {"cell": {"a": 4.227, "c": 7.812}, "sites": [["Sc", "1a", 0, 0, 0], ["Sc", "2g", 0, 0.5, 0.3448], ["Zr", "1b", 0.5, 0.5, 0], ["Sb", "2g", 0, 0.5, 0.7206]], "relaxed_in": "r²SCAN", "starting_structure": "a calculated one from the Alexandria database"}, "ground_state": {"method": "r²SCAN", "program": "our DFT code", "energy_above_hull_meV_per_atom": 14, "magnetic_order": "antiferromagnetic", "kind_of_order_is_decided_in_this_method": false}, "notes_on_the_results": {"notes": ["A run for this analysis departs from the ground state's: a moment differs by 0.51 μB. So one of the two isn't converged, or they are in different states. For that reason its figures, which follow, don't count as the crystal's values.", "Bader charges, in e, as each element's mean: Sc +1.32, Zr +0.11 and Sb −2.04.", "Where an element's atoms differ, their charges by site are: Sc1 +1.14 and Sc2 +1.41.", "The atoms' regions have mean volumes, in Å³, of: Sc 13.4, Zr 23.4 and Sb 37.9.", "The remaining notes are on the crystal's structure and ground state.", "The magnetic order is undecided, since the lowest states are too close to rank with confidence."]}, "run_times": {"this_property": ["Our DFT code, r²SCAN single point with Bader charges, 2 runs (12 atoms, 400 k-points, spin-polarised): 94 s to 1.8 min each on 16 vCPUs (AMD EPYC)."]}}